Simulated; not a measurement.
{"formula": "Zr3Mn8In", "space_group": "P3m1", "property": "altermagnetism and spin splitting", "method": {"name": "r²SCAN", "program": "dft", "known_error": "Its classing of a given order agreed with a second analysis for all 137 antiferromagnets in our tests, so it is as sure as the calculated order and structure."}, "notes": ["The remaining notes are on the crystal's structure and ground state.", "A non-collinear magnetic order, of which none was calculated, may be lower.", "r²SCAN can give a metal moments that are too large, or that the real one lacks, and can choose the wrong order.", "r²SCAN's large moments on Mn made several metals' volumes over 5% too large in our tests."], "caution": "The crystal's structure or ground state is in some doubt; see the notes after the results.", "values": {"is_altermagnet": false, "largest_spin_moment_within_a_sphere_μB": 3.47}, "structure": {"cell": {"a": 5.235, "c": 8.35}, "sites": [["Zr", "1a", 0, 0, 0], ["Zr", "1a", 0, 0, 0.3575], ["Zr", "1b", "1/3", "2/3", 0.505], ["Mn", "1c", "2/3", "1/3", 0.4296], ["Mn", "1c", "2/3", "1/3", 0.9325], ["Mn", "3d", 0.4966, 0.5034, 0.186], ["Mn", "3d", 0.8376, 0.1624, 0.6796], ["In", "1b", "1/3", "2/3", 0.8729]], "relaxed_in": "r²SCAN", "starting_structure": "a calculated one, made by putting other elements into a structure from the Materials Project or the Crystallography Open Database and relaxing it with the learned potential PET-OMat"}, "ground_state": {"method": "r²SCAN", "program": "dft", "energy_above_hull_meV_per_atom": 14, "magnetic_order": "antiferromagnetic"}, "notes_on_the_results": {"notes": ["In the calculated order, spins are opposed in 2/3 of the Mn4–Mn4 pairs at 2.55 Å and in all of the Mn1–Mn3 pairs at 2.55 Å. An element's sites are numbered as they come in the structure. The real crystal's pattern can be another.", "It isn't an altermagnet, since a translation takes one spin's atoms to the other's, which makes the two spins' bands the same at every k-point. None of the orders that were searched is one.", "The remaining notes are on the crystal's structure and ground state.", "In its magnetic order, a distortion strains the crystal by up to 1.2% and shifts atoms by up to 0.08 Å, which is averaged out in the structure that is given."]}}